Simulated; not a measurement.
{"formula": "CaZrBi", "space_group": "I4/mmm", "property": "optical response and colour of a metal", "method": {"name": "r²SCAN+rVV10", "program": "dft", "known_error": "In our tests on 21 metals, its reflectance near 633 nm missed the measured one by 4 percentage points in the median, but by 19 to 28 in copper, TiN and AuAl₂, and in an earlier test by 38 in VN."}, "notes": ["The spectrum is that of independent particles, without local fields or spin–orbit coupling. The free electrons' damping isn't calculated, but taken as 0.1 eV. The transitions between bands are smeared by 0.1 eV, and their lifetimes, which would smooth peaks and dips, are left out.", "A reflectance is a flat surface's at normal incidence, and the colour is that of its mirror reflection in daylight. They and ε are means over polarisations. The film is free-standing and has that mean ε, and the sunlight is AM1.5G. The sphere is far smaller than the wavelength, and a value for a range is a mean over photon energy. The dip is the lowest clear local minimum from 390 to 750 nm, and its place is only rough.", "The lowest plasmon is taken as the first energy at which ε₁ rises through zero with an ε₂ under 2, or under 5 if that zero is sharp. The strongest peak of energy loss can lie far higher. Over 8 eV ε₁ often grazes zero, so the plasmon can be many eV wide, and another zero could have counted. Its energy hasn't been tested against measurement."], "caution": "The crystal's structure or ground state is in some doubt; see the notes after the results.", "values": {"unscreened_plasma_energy_of_free_electrons_eV": 3.2, "least_unscreened_plasma_energy_over_polarisations_eV": 1.63, "polarisation_of_plasmon_and_onset": "across c", "lowest_plasmon_eV": 14.27, "interband_onset_eV": null, "reflectance_percent": {"450 nm": 37, "550 nm": 34, "633 nm": 34, "650 nm": 36}, "permittivity_at_633_nm": {"ε1": 4.3, "ε2": 7.4}, "dip_in_reflectance": {"wavelength_nm": 580, "reflectance_percent": 32}, "interband_ε2": {"0.5 eV": 23, "0.75 eV": 16, "1 eV": 11, "1.25 eV": 8.5, "1.5 eV": 12, "2 eV": 7.1, "3 eV": 11, "5 eV": 10}, "colour_CIELAB": {"L*": 65, "a*": 1, "b*": -5, "C*": 5}, "sunlight_absorbed_by_an_opaque_piece_percent": 57, "daylight_through_a_10_nm_film_percent": 46, "width_of_hyperbolic_range_eV": 0.03, "absorption_of_a_small_sphere_in_water_um2_per_um3": {"400 to 700 nm": 14, "700 to 1350 nm": 9.0}, "mean_interband_ε2_from_800_to_2500_nm": 13}, "structure": {"cell": {"a": 4.425, "c": 16.976}, "sites": [["Ca", "4e", 0, 0, 0.172], ["Zr", "4c", 0, 0.5, 0], ["Bi", "4e", 0, 0, 0.3685]], "relaxed_in": "r²SCAN+rVV10", "starting_structure": "a calculated one from the Open Quantum Materials Database"}, "ground_state": {"method": "r²SCAN+rVV10", "program": "dft", "energy_above_hull_meV_per_atom": 61, "magnetic_order": "none"}, "notes_on_the_results": {"notes": ["The free electrons' plasma energy is 3.20 eV (3.7 across c and 1.6 along c). The plasmon is given for light polarised across c, where the crystal conducts best. That polarisation's ε₁ first rises through zero at 1.33 eV, but with an ε₂ of 11 that is too damped to count as a plasmon. The lowest zero that is sharp, or has little loss, is the plasmon at 14.27 eV.", "Up to 8 eV, the mean ε₂ of the transitions between bands has local peaks of 12 at 1.5 eV and 14 at 3.5 eV. For light polarised across c, the ε₂ of the transitions between bands is already over 1 at 0.3 eV, the lowest energy that is looked at, so no onset is given. A clear window, in which it stays under 1 just above the plasmon, is looked for only where the plasmon lies under 5 eV.", "At 633 nm, depending on the polarisation, it reflects 35% across c and 32% along c, a contrast of 2 points by the unrounded values.", "Between 0.5 and 5 eV, a small sphere of it in water absorbs with its most prominent peak at 1.92 eV, where its cross-section for each volume is 15 μm² per μm³ and ε is 0.79 + 8.2i for the polarisation that absorbs most. By 5 eV that cross-section has risen further, to 50. The sphere's plasmon needs ε₁ near −3.5 and a small ε₂.", "From 0.49 eV to 1.33 eV, ε₁ is negative for one polarisation and positive for another, and that is the widest of several such stretches. But to count as hyperbolic it has to be larger in size than ε₂ in both, and no such range is 0.05 eV wide. Within that stretch it comes nearest at 0.69 eV, where ε is −27 + 25i across c and 7.6 + 7.0i along c.", "The remaining notes are on the crystal's structure and ground state.", "Another structure of this formula, one from OQMD in space group P4/nmm, lies 52 meV per atom below the crystal."]}, "run_times": {"this_property": ["r²SCAN+rVV10 single point with independent-particle optics (6 atoms, 400 k-points, 200-point k-mesh for the optics, 104 bands, k·p interpolation between the k-points): 49 s on 4 vCPUs (Intel Xeon)."]}}